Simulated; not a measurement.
{"formula": "Cs2EuNb6Br18", "space_group": "R-3", "property": "band gap", "method": {"name": "HSE06, without phonons or spin–orbit coupling", "program": "our DFT code", "known_error": "In our tests on three rock-salt chalcogenides of divalent europium, HSE06's gap was 1 to 1.5 eV narrower than the measured one, and we have no test on its other compounds."}, "notes": ["With divalent europium this gap depends on the code: VASP's is usually about 0.3 eV narrower than our DFT code's.", "HSE06 with spin–orbit coupling isn't set up here for magnets.", "Coordinates of k are in the reciprocal axes of the conventional cell.", "The remaining notes are on the crystal's structure and ground state.", "r²SCAN can make the volume of a compound of divalent Eu 5% too small.", "r²SCAN puts europium's filled 4f states too high, so the real gap may be much wider than r²SCAN's.", "r²SCAN+rVV10 can choose the wrong magnetic order, or give one to a crystal that really has none."], "caution": "The crystal's structure or ground state is in some doubt; see the notes after the results.", "structure": {"cell": {"a": 9.905, "c": 27.345}, "sites": [["Cs", "6c", 0, 0, 0.2771], ["Eu", "3a", 0, 0, 0], ["Nb", "18f", 0.0336, 0.1867, 0.5438], ["Br", "18f", 0.0323, 0.2608, 0.9375], ["Br", "18f", 0.0409, 0.2293, 0.3917], ["Br", "18f", 0.0608, 0.2507, 0.1658]], "relaxed_in": "r²SCAN+rVV10", "starting_structure": "a calculated one from the Open Quantum Materials Database"}, "values": {"band_gap_eV": 1.28, "gap_type": "direct", "valence_top_at": "zone-boundary point k = (0, 0, 1.5)", "conduction_bottom_at": "zone-boundary point k = (0, 0, 1.5)", "least_direct_gap_eV": 1.28, "band_gap_with_spin_orbit_eV": null}, "ground_state": {"method": "r²SCAN+rVV10", "program": "our DFT code", "energy_above_hull_meV_per_atom": 0, "band_gap_eV": 0.06, "magnetic_order": "ferromagnetic", "kind_of_order_is_decided_in_this_method": false}, "notes_on_the_results": {"notes": ["Both edges belong to the majority spin.", "The remaining notes are on the crystal's structure and ground state.", "The magnetic order is undecided, since the lowest states are too close to rank with confidence. The spins lie 9.9 Å or more apart and hardly couple, so they would be paramagnetic at all but the lowest temperatures."]}, "run_times": {"this_property": ["Our DFT code, HSE06 single point with band energies (27 atoms, 16 k-points, bands at 3 k-points, spin-polarised): 62 s on 32 vCPUs (AMD EPYC)."]}}